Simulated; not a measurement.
{"material": "amorphous SiO₂/largely crystalline HfO₂ with an oxide layer of 50% Mg and 50% Rb", "family": "dipole layers between amorphous silica and largely crystalline hafnia", "design": {"dopant": "Rb", "codopant": "Mg", "share": 50}, "added_cations_1e14_per_cm2": {"Mg": 3.63, "Rb": 3.63}, "method": "Learned potentials made this structure. NEP89 quenched the two films, and PET-MAD relaxed them, and then, with every mass set to 25 u, melted the middle of the stack at 5000 K, held it at 3200 K for 4.5 ps, cooled it to 1400 K in 9 ps and then to 100 K, and relaxed it. r²SCAN at 500 eV (PAW, Γ point, dipole correction) then relaxed it for up to 12 steps, towards 0.12 eV/Å. Atoms tagged 0 stayed where the potentials put them, and those tagged 2 moved as one body. The undoped stacks' and crystalline oxides' values were calculated beforehand in the DFT code, with the same PAW files. A threshold shift is the vacuum step of a blank, which is the same stack with a layer of HfO₂, less this stack's.", "check_against_measurements": "This method missed its check: for six elements, differences between mean shifts were 0.32 V off, where 0.25 was allowed and predicting no change gives 0.44. That supports a large change's direction, and not its size. The other quantities are unchecked. No measured shift was compared for Rb.", "limits": "There is no silicon channel, gate metal or fixed charge, and the layer was put at the interface by hand. The potentials have no explicit long-range electrostatics. PET-MAD's energies favour large dipoles more than r²SCAN's do, so it probably exaggerates differences between layers. The slab's free faces can set its gap. The melt's height is fixed by an assumed volume for each oxide, which the added thickness mostly repeats.", "note": "This is one small glass. Its step scatters from glass to glass by 0.6 to 1.2 V, depending on the layer, so only the mean of many is a prediction. A state's shares are as the DFT code divides it among the atoms, and another division would give other shares.", "zero_of_the_shifts": "The blank only adds HfO₂ to HfO₂, which should shift nothing, yet its vacuum step lies 0.26 ± 0.05 V from that of the stack with no layer, for an unknown cause. So the zero of these shifts is unsure by about that much, and those from the blank were mostly more negative than the measured ones.", "threshold_shift_of_all_cells_V": {"mean": -1.329, "standard_error": 0.092, "cells": 126, "mean_from_the_stack_with_no_layer": -1.071}, "r2SCAN": {"vacuum_step_hafnia_less_silica_eV": -1.041, "slab_gap_eV": 3.478, "highest_filled_state_shares": {"O": 0.94, "Si": 0.05, "Hf": 0.0, "Rb": 0.01, "Mg": 0.0}, "lowest_empty_state_shares": {"O": 0.5, "Si": 0.01, "Hf": 0.47, "Rb": 0.01, "Mg": 0.01}, "threshold_shift_V": -0.254, "largest_force_left_eV_per_angstrom": 0.109, "dopants": {"Mg": {"effective_coordination_number": 4.7, "oxygen_bond_angstrom": 2.013, "share_of_its_oxygens_on_Si": 0.29, "share_of_its_oxygens_on_Hf": 0.82}, "Rb": {"effective_coordination_number": 7.12, "oxygen_bond_angstrom": 2.976, "share_of_its_oxygens_on_Si": 0.88, "share_of_its_oxygens_on_Hf": 0.38}}, "Si_O_Si_bridges": 42, "oxygens_on_one_Si": 12, "O_O_bonds": 0}, "structure_from_the_learned_potentials": {"cell_angstrom": [10.5, 10.5, 29.0], "elements": "O O Si O O O O Si O O O Si O O O Si O Si Si O O O O O O O Si O Si Si O O O Si O O Si O Si O Si O O O O Si O O Si O Si O O O O Si O O Si O O Si Si O O Si Si O Si Si O O O O Hf O O O O O O O O O Hf Hf O Hf Hf O O Hf O Hf O O O Hf O Hf Hf O O O O O O Hf Hf O O O Hf Hf O O Hf O Hf O O Hf O O O Hf O O O O Hf Hf O Hf O O O Hf O O O O Hf Hf Rb Mg Mg Mg Rb Rb O O O Mg O O Rb O", "tags": "10001001100001100100101100100110101011111001100111110011100001001111001122121112221222121112211211212121222122111212121122221221111222112111212111111111111111", "positions_angstrom": [[6.469, 9.394, 10.041], [10.329, 9.98, 5.669], [3.38, 1.358, 6.372], [6.757, 5.049, 8.566], [0.909, 9.312, 10.044], [6.169, 8.656, 5.869], [4.841, 9.188, 8.051], [1.036, 8.034, 11.021], [4.197, 4.446, 12.965], [3.032, 5.545, 5.444], [8.821, 7.913, 5.745], [7.364, 7.682, 6.412], [7.902, 3.769, 6.597], [10.302, 7.038, 10.79], [4.721, 0.825, 10.006], [0.332, 0.782, 6.488], [10.494, 8.426, 7.777], [4.93, 2.006, 8.753], [10.331, 9.633, 8.867], [9.469, 2.91, 8.593], [9.019, 4.82, 10.568], [4.723, 3.605, 9.193], [4.711, 6.215, 10.044], [6.331, 1.747, 8.145], [10.488, 4.592, 6.889], [1.016, 7.548, 5.478], [10.057, 3.733, 9.926], [3.54, 8.05, 6.106], [9.413, 3.357, 7.033], [3.915, 7.289, 11.007], [8.81, 1.597, 13.183], [0.295, 0.471, 8.091], [10.361, 2.744, 11.217], [10.304, 8.426, 6.147], [4.286, 7.311, 12.555], [1.853, 0.997, 6.052], [1.044, 9.889, 13.505], [7.772, 7.236, 10.526], [0.279, 2.855, 15.6], [6.427, 5.549, 13.442], [10.287, 2.013, 12.721], [9.912, 2.078, 6.165], [6.963, 6.157, 6.109], [6.275, 4.397, 11.099], [0.858, 4.545, 9.381], [3.625, 4.202, 6.21], [1.872, 6.428, 7.61], [0.756, 0.7, 12.562], [7.642, 8.46, 9.469], [4.005, 8.833, 10.476], [5.589, 4.863, 9.701], [0.189, 9.862, 14.856], [3.558, 1.579, 7.979], [3.666, 2.724, 5.521], [6.308, 2.866, 13.202], [4.953, 9.76, 9.566], [2.563, 9.932, 14.115], [4.324, 0.111, 5.905], [2.386, 6.914, 6.126], [5.187, 4.408, 6.578], [7.48, 7.823, 8.012], [8.925, 6.32, 11.189], [4.714, 9.126, 6.45], [2.556, 3.998, 7.434], [2.952, 6.788, 14.98], [7.928, 5.779, 14.094], [5.744, 4.26, 12.636], [0.422, 2.929, 13.926], [6.7, 4.818, 6.955], [1.29, 4.928, 7.845], [8.792, 6.404, 12.805], [8.867, 9.552, 9.527], [6.465, 5.664, 23.492], [1.214, 8.418, 21.731], [5.59, 0.691, 16.944], [1.206, 5.69, 21.54], [1.383, 1.749, 16.037], [8.517, 4.336, 14.376], [10.094, 9.773, 19.934], [4.718, 8.42, 21.719], [4.717, 0.445, 21.534], [6.465, 0.414, 23.487], [5.274, 5.657, 16.088], [2.962, 5.665, 23.485], [9.967, 9.538, 22.029], [8.213, 1.701, 23.124], [1.567, 2.786, 18.812], [8.213, 6.95, 23.121], [0.64, 1.155, 19.607], [1.857, 8.302, 17.083], [9.144, 4.784, 17.768], [4.714, 1.703, 23.118], [4.713, 3.168, 21.729], [4.923, 8.495, 19.316], [4.736, 2.384, 17.777], [9.964, 8.103, 23.556], [7.808, 6.848, 15.293], [1.796, 10.195, 16.23], [6.462, 8.105, 23.543], [5.363, 4.245, 17.603], [4.714, 6.955, 23.113], [0.937, 8.565, 12.558], [6.462, 2.855, 23.552], [5.551, 9.262, 17.559], [1.21, 3.166, 21.728], [9.962, 5.661, 23.492], [8.22, 8.415, 21.731], [1.058, 8.363, 19.002], [9.96, 4.285, 22.021], [9.961, 2.853, 23.549], [6.849, 4.166, 19.074], [9.973, 4.494, 19.992], [8.46, 5.969, 19.323], [2.961, 4.286, 22.021], [3.571, 0.475, 16.543], [2.968, 8.104, 23.542], [2.984, 6.42, 16.919], [9.968, 0.412, 23.5], [7.63, 2.493, 14.683], [5.382, 8.245, 15.009], [2.962, 2.854, 23.548], [2.967, 9.537, 22.017], [8.22, 0.439, 21.543], [4.716, 5.69, 21.536], [9.866, 7.295, 19.12], [1.213, 1.701, 23.12], [2.969, 0.413, 23.485], [1.165, 10.437, 18.16], [1.666, 6.28, 18.544], [6.511, 9.448, 19.986], [8.17, 2.927, 17.976], [6.464, 4.286, 22.023], [8.211, 3.162, 21.728], [1.211, 6.952, 23.12], [7.184, 1.132, 18.131], [9.389, 1.83, 19.205], [8.212, 5.689, 21.539], [0.654, 4.58, 18.366], [3.278, 4.46, 17.339], [2.993, 8.996, 19.811], [1.21, 0.443, 21.539], [7.015, 6.989, 18.433], [6.471, 9.538, 22.018], [6.233, 7.384, 16.53], [7.588, 1.577, 10.519], [2.837, 2.448, 17.28], [3.734, 8.417, 14.085], [8.118, 0.104, 19.554], [1.283, 5.48, 13.278], [7.793, 9.282, 13.689], [6.8, 3.366, 16.455], [2.299, 7.046, 10.856], [9.284, 2.378, 16.109], [4.599, 6.034, 14.156], [4.479, 6.962, 18.097], [0.751, 4.228, 16.301], [3.671, 1.674, 12.775], [6.552, 0.871, 15.241]]}, "structure_after_r2SCAN": {"cell_angstrom": [10.5, 10.5, 29.0], "elements": "O O Si O O O O Si O O O Si O O O Si O Si Si O O O O O O O Si O Si Si O O O Si O O Si O Si O Si O O O O Si O O Si O Si O O O O Si O O Si O O Si Si O O Si Si O Si Si O O O O Hf O O O O O O O O O Hf Hf O Hf Hf O O Hf O Hf O O O Hf O Hf Hf O O O O O O Hf Hf O O O Hf Hf O O Hf O Hf O O Hf O O O Hf O O O O Hf Hf O Hf O O O Hf O O O O Hf Hf Rb Mg Mg Mg Rb Rb O O O Mg O O Rb O", "tags": "10001001100001100100101100100110101011111001100111110011100001001111001122121112221222121112211211212121222122111212121122221221111222112111212111111111111111", "positions_angstrom": [[6.479, 9.352, 10.049], [10.329, 9.98, 5.669], [3.38, 1.358, 6.372], [6.757, 5.049, 8.566], [0.955, 9.292, 9.993], [6.169, 8.656, 5.869], [4.841, 9.188, 8.051], [1.1, 7.966, 10.904], [4.441, 4.32, 12.97], [3.032, 5.545, 5.444], [8.821, 7.913, 5.745], [7.364, 7.682, 6.412], [7.902, 3.769, 6.597], [10.374, 6.988, 10.571], [4.763, 0.822, 9.988], [0.332, 0.782, 6.488], [10.494, 8.426, 7.777], [4.937, 2.01, 8.747], [10.331, 9.633, 8.867], [9.469, 2.91, 8.593], [9.082, 4.749, 10.557], [4.723, 3.605, 9.193], [4.764, 6.216, 9.935], [6.329, 1.762, 8.114], [10.488, 4.592, 6.889], [1.016, 7.548, 5.478], [10.123, 3.683, 9.9], [3.54, 8.05, 6.106], [9.413, 3.357, 7.033], [3.98, 7.262, 10.92], [9.071, 1.416, 13.036], [0.295, 0.471, 8.091], [10.507, 2.639, 11.099], [10.304, 8.426, 6.147], [4.455, 7.2, 12.425], [1.853, 0.997, 6.052], [1.26, 9.759, 13.356], [7.839, 7.199, 10.517], [0.62, 2.709, 15.395], [6.712, 5.425, 13.332], [10.53, 1.865, 12.563], [9.912, 2.078, 6.165], [6.963, 6.157, 6.109], [6.363, 4.342, 11.021], [0.904, 4.524, 9.374], [3.625, 4.202, 6.21], [1.872, 6.428, 7.61], [0.999, 0.561, 12.387], [7.661, 8.432, 9.478], [4.015, 8.836, 10.466], [5.611, 4.843, 9.686], [0.469, 9.771, 14.744], [3.558, 1.579, 7.979], [3.666, 2.724, 5.521], [6.583, 2.747, 13.073], [4.975, 9.753, 9.562], [2.804, 9.765, 13.879], [4.324, 0.111, 5.905], [2.386, 6.914, 6.126], [5.187, 4.408, 6.578], [7.48, 7.823, 8.012], [9.039, 6.277, 11.096], [4.714, 9.126, 6.45], [2.556, 3.998, 7.434], [3.238, 6.667, 14.821], [8.221, 5.642, 13.966], [5.968, 4.142, 12.578], [0.711, 2.786, 13.728], [6.7, 4.818, 6.955], [1.29, 4.928, 7.845], [9.04, 6.364, 12.711], [8.877, 9.538, 9.541], [6.909, 5.455, 23.224], [1.658, 8.209, 21.464], [5.95, 0.528, 16.756], [1.65, 5.481, 21.272], [1.74, 1.617, 15.817], [8.83, 4.197, 14.179], [10.521, 9.598, 19.666], [5.162, 8.211, 21.452], [5.161, 0.236, 21.267], [6.909, 0.205, 23.22], [5.579, 5.489, 15.914], [3.406, 5.456, 23.218], [10.411, 9.329, 21.761], [8.657, 1.492, 22.857], [1.943, 2.632, 18.564], [8.657, 6.741, 22.854], [1.047, 1.029, 19.397], [2.246, 8.172, 16.879], [9.51, 4.627, 17.539], [5.158, 1.494, 22.85], [5.157, 2.959, 21.461], [5.37, 8.288, 19.12], [5.092, 2.211, 17.597], [10.408, 7.894, 23.289], [8.153, 6.674, 15.196], [2.146, 10.063, 16.036], [6.906, 7.896, 23.276], [5.709, 4.084, 17.437], [5.158, 6.746, 22.845], [0.969, 8.432, 12.459], [6.906, 2.646, 23.285], [5.913, 9.09, 17.34], [1.654, 2.957, 21.461], [10.406, 5.452, 23.224], [8.664, 8.206, 21.464], [1.471, 8.217, 18.794], [10.404, 4.076, 21.754], [10.405, 2.644, 23.282], [7.21, 3.987, 18.9], [10.371, 4.299, 19.73], [8.859, 5.814, 19.098], [3.405, 4.077, 21.754], [3.95, 0.323, 16.23], [3.412, 7.895, 23.275], [3.345, 6.266, 16.736], [10.412, 0.203, 23.233], [7.94, 2.352, 14.515], [5.702, 8.023, 14.812], [3.406, 2.645, 23.281], [3.411, 9.328, 21.75], [8.664, 0.23, 21.276], [5.16, 5.481, 21.268], [10.256, 7.127, 18.89], [1.657, 1.492, 22.853], [3.413, 0.204, 23.218], [1.641, 10.327, 17.977], [2.03, 6.135, 18.328], [6.967, 9.271, 19.722], [8.541, 2.773, 17.79], [6.908, 4.077, 21.755], [8.655, 2.952, 21.461], [1.655, 6.743, 22.853], [7.568, 0.963, 17.902], [9.79, 1.648, 18.946], [8.656, 5.48, 21.272], [1.045, 4.424, 18.119], [3.62, 4.296, 17.185], [3.426, 8.8, 19.576], [1.654, 0.234, 21.272], [7.356, 6.833, 18.273], [6.915, 9.328, 21.75], [6.551, 7.215, 16.366], [7.631, 1.559, 10.486], [3.214, 2.289, 17.05], [4.027, 8.312, 13.963], [8.554, -0.074, 19.288], [1.494, 5.405, 13.217], [8.169, 9.138, 13.594], [7.141, 3.223, 16.28], [2.372, 6.99, 10.76], [9.629, 2.236, 15.91], [4.897, 5.967, 14.021], [4.854, 6.784, 17.899], [1.11, 4.093, 16.058], [3.844, 1.597, 12.728], [6.896, 0.71, 15.052]]}, "run_times": ["melt and quench of 2 cells with the learned potential PET-MAD, 64 runs (158 atoms): 4,064 to 5,571 s each on 4 vCPUs (AMD EPYC).", "r²SCAN relaxation, 126 runs (158 atoms): 115 to 1,168 s each on 16 vCPUs (AMD EPYC, Intel Xeon).", "HSE06 single point, 4 runs (158 atoms): 514 to 966 s each on 16 vCPUs (AMD EPYC, Intel Xeon)."]}